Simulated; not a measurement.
{"formula": "Ca2(C2O4)Cl2·2H2O", "space_group": "C2/m", "property": "point defect", "of": {"defect": "H vacancy"}, "method": {"name": "HSE06 supercell at one k-point, with the atoms held where r²SCAN left them after a search in PBEsol, and corrected for its size", "program": "VASP 6.6.1, with our DFT code for the band gap and the permittivities, and pydefect 0.10.1 for the correction"}, "notes": ["Charges from +3 to −1 were calculated, in a supercell of 64 atoms whose images lie 9.8 Å apart. There, at one mean-value k-point, away from Γ, VASP relaxed nine defect structures with PBEsol, and then, with r²SCAN, the best at each charge that the defect held. A relaxation stops, often at its first step in the second functional, once it is predicted to gain under 4 meV more in the first or 8 meV in the second, and that gain is counted. One that runs out of steps may have up to 50 meV left. The size correction (after Kumagai and Oba) uses a static permittivity of 5.9 to 6.7 by axis.", "Only the nearest neighbours are listed, so longer bonds may be left out.", "The remaining notes are on the crystal's structure and ground state.", "The gap in r²SCAN is typically 20 to 30% too narrow, by our tests."], "caution": "Some of these results are doubtful; see the notes after them.", "structure": {"cell": {"a": 9.779, "b": 7.346, "c": 6.931, "beta": 130.84}, "sites": [["Ca", "4i", 0.1364, 0, 0.8866], ["H", "8j", 0.0903, 0.2722, 0.5282], ["C", "4g", 0, 0.3942, 0], ["O", "4h", 0, 0.1895, 0.5], ["O", "8j", 0.1108, 0.3178, 0.9916], ["Cl", "4i", 0.2362, 0, 0.3784]], "relaxed_in": "r²SCAN", "starting_structure": "a measured one from the Crystallography Open Database"}, "values": {"host_band_gap_eV": 5.26, "stable_charges": [1, 0, -1], "transition_levels": [{"charges": "+1/0", "above_valence_band_eV": 1.64, "below_conduction_band_eV": 3.62}, {"charges": "0/-1", "above_valence_band_eV": 1.84, "below_conduction_band_eV": 3.42}]}, "ground_state": {"method": "r²SCAN", "program": "our DFT code", "energy_above_hull_meV_per_atom": 2, "magnetic_order": "none"}, "notes_on_the_results": {"notes": ["VASP then ran HSE06 on three of the defect's structures and on the perfect cell, with the atoms held. Those are the states that were stable in r²SCAN or might become so, and the hybrid hasn't tested any other charge. The valence-band top is the perfect cell's highest level, moved by r²SCAN's step from its k-point to the true top, and the gap of 5.3 eV is HSE06's by our DFT code.", "As the Fermi level rises through the gap, the defect's charge goes from +1 to 0, then −1. (+1/0) lies 1.64 eV above the valence-band top and 3.62 eV below the conduction-band bottom. (0/−1) lies 1.84 eV above the valence-band top and 3.42 eV below the conduction-band bottom.", "Counting from the valence-band top, the study from r²SCAN's energies, in the same gap, has (+1/0) at 1.30 eV; (0/−1) at 1.89 eV.", "At a charge of +1, one Cl atom nearby moves 1.1 Å towards the site, and then has 1 O at 1.68 Å. At a charge of 0, with one unpaired electron and 79% of the atoms' spin on one O, its nearest O (at first 0.98 Å away) moves about 0.4 Å outwards. At a charge of −1, its nearest O (at first 0.98 Å away) moves about 0.25 Å outwards.", "The charge 0 is stable by only 0.10 eV, which is within this method's error, so it may not be stable at all. In the study in r²SCAN, the last hole at a charge of +1 is bound hardly more deeply, if at all, than one that traps itself in the perfect crystal, which gains 1.21 eV with its self-interaction avoided. So it may belong or pass to the host, and that charge may not be stable. HSE06 often makes so wide a gap too narrow, by a few tenths of an eV or, in the widest, by over 2 eV, so levels may lie further from one edge or both than is given, and one just inside the true gap may be missed."], "on_the_method": {"known_error": "This sort of defect wasn't checked systematically, but donors' levels deeper than 0.1 eV were 0.3 eV from measured ones on average, and anion vacancies' 0.5 eV."}}, "run_times": {"this_property": ["Our DFT code, r²SCAN single point (16 atoms, 45 k-points): 8 s on 4 vCPUs (AMD EPYC).", "Our DFT code, HSE06 single point with band energies (16 atoms, 3×3×3 k-mesh, bands at 5 k-points): 40 s on 16 vCPUs (AMD EPYC).", "Our DFT code, r²SCAN single point with band energies (16 atoms, 100 k-points, bands at 4 k-points): 12 s on 4 vCPUs (AMD EPYC).", "Our DFT code, r²SCAN DFPT Γ-point phonons, permittivity and Born charges with their ground state (16 atoms, 45 k-points, further k-points of its own for the field's response): 18 s on 16 vCPUs (AMD EPYC).", "pydefect, finite-size charge corrections, 11 runs: 2 to 4 s each on 4 vCPUs, summing to 25 s.", "Its runs, timed or not, include those on the perfect crystal, and the semilocal search for the defect's structures."]}}